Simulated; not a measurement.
{"formula": "LaAg3Sn2", "space_group": "C2/m", "property": "Bader charges", "method": {"name": "r²SCAN, with Bader's analysis of the density", "program": "our DFT code", "known_error": "In our tests on over 100 crystals, our DFT code's and VASP's mean charges of an element differed by 0.01 e in the median, and by about 0.3 e at most, in perchlorates, where our DFT code's match a calculation with all the electrons."}, "notes": ["Sites are numbered by element in the order of the structure's list, and are given only where an element's atoms differ by 0.05 e or more.", "A Bader charge is not an oxidation state: in a salt it's usually smaller, and in an alloy it also counts how the atoms share the space.", "Our own script averages the atoms' charges, and gives any maximum of the density on a bond between two like atoms of a non-metal or metalloid to those atoms.", "Electrons between the atoms, as in an electride, count as an atom's unless the density has a maximum there.", "The values leave out spin–orbit coupling."], "values": {"mean_charges_e": {"La": 1.49, "Ag": -0.31, "Sn": -0.28}, "charges_of_unlike_sites_e": {"Ag1": -0.25, "Ag2": -0.33, "Ag3": -0.35, "Sn1": -0.21, "Sn2": -0.35}, "mean_basin_volumes_Å3": {"La": 23.5, "Ag": 21.2, "Sn": 25.9}}, "structure": {"cell": {"a": 17.45, "b": 4.664, "c": 7.33, "beta": 111.14}, "sites": [["La", "4i", 0.1267, 0, 0.1795], ["Ag", "4i", 0.0684, 0, 0.6829], ["Ag", "4i", 0.3083, 0, 0.09], ["Ag", "4i", 0.365, 0, 0.497], ["Sn", "4i", 0.2285, 0, 0.6876], ["Sn", "4i", 0.4844, 0, 0.186]], "relaxed_in": "r²SCAN", "starting_structure": "a calculated one from the Alexandria database"}, "ground_state": {"method": "r²SCAN", "program": "our DFT code", "energy_above_hull_meV_per_atom": 35, "magnetic_order": "none"}, "run_times": {"this_property": ["Our DFT code, r²SCAN single point with Bader charges (12 atoms, 405 k-points): 24 s on 16 vCPUs (AMD EPYC)."]}}